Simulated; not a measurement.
{"formula": "LaInF6", "space_group": "Fm-3m", "property": "electric field gradients and quadrupole couplings", "method": {"name": "r²SCAN", "program": "dft", "known_error": "In our tests on 74 crystals, 83 quadrupole couplings of various elements lay typically 10% from the measured ones, and within 25% four times in five, though small ones can be far off."}, "notes": ["The gradients are for atoms at rest. Vzz is the tensor's principal value of largest size.", "Spin–orbit coupling is left out, which can move the gradients at and beside In. In our tests it moved some heavy elements' by next to nothing, and Bi's in Bi₂Se₃ by over half.", "The remaining notes are on the crystal's structure and ground state.", "The gap of a halide in r²SCAN is typically 25 to 35% too narrow, by our tests."], "values": {"sites": {"La": {"Vzz_1e21_V_per_m2": 0.0}, "In": {"Vzz_1e21_V_per_m2": 0.0}, "F": {"Vzz_1e21_V_per_m2": 8.32, "asymmetry": 0.0, "Vzz_axis": "along ⟨100⟩ (towards a neighbouring In)"}}}, "structure": {"cell": {"a": 8.814}, "sites": [["La", "4a", 0, 0, 0], ["In", "4b", 0.5, 0.5, 0.5], ["F", "24e", 0.2644, 0, 0]], "relaxed_in": "r²SCAN", "starting_structure": "a calculated one from the Alexandria database"}, "ground_state": {"method": "r²SCAN", "program": "dft", "energy_above_hull_meV_per_atom": 93, "magnetic_order": "none"}, "notes_on_the_results": {"notes": ["Among the atoms of F, Vzz lies along 3 different directions.", "By Löwdin's projections, F's p orbital along the axis of Vzz holds 1.79 electrons, and the two across it 1.92 each on average. These counts move charge from anions to cations, so they compare only between sites with like neighbours, and to about 0.03 electron. In our tests an imbalance of under 0.2 electron followed the gradient poorly."]}, "run_times": {"this_property": ["r²SCAN single point with electric field gradients (8 atoms, 6×6×6 k-mesh): 4 s on 4 vCPUs (AMD EPYC).", "r²SCAN single point (8 atoms, 6×6×6 k-mesh): 4 s on 4 vCPUs (AMD EPYC).", "Together these used 32 vCPU-seconds."]}}